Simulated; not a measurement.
{"formula": "Ca2Zn15Ga2", "space_group": "R-3m", "property": "dilute substitutional solute", "of": {"solute": "Mn"}, "method": {"name": "r²SCAN supercell, relaxed in a fixed cell and corrected for its strain", "program": "dft", "known_error": "In pure non-magnetic metals, plain r²SCAN missed 22 measured heats of solution by 0.13 eV on average and up to 0.5, 32 changes of volume by 0.6 Å³ and up to 3.8, with transition metals' the worst, and 18 bindings with a vacancy by 0.07 eV and up to 0.2, and all three heats at saturation were 0.3 to 0.7 eV too high; no compound was checked."}, "notes": ["One atom of Mn took the place of one of Zn or Ga or Ca in a supercell of 76 atoms that repeats every 11.3 Å, and the atoms were relaxed in the fixed cell. Each of five unlike sites was calculated.", "An element's sites are numbered in the order in which the structure lists them."], "structure": {"cell": {"a": 9.006, "c": 12.978}, "sites": [["Ca", "6c", 0, 0, 0.3365], ["Zn", "9d", 0.5, 0, 0.5], ["Zn", "18f", 0.3039, 0, 0], ["Zn", "18h", 0.1626, 0.8374, 0.4902], ["Ga", "6c", 0, 0, 0.0983]], "relaxed_in": "r²SCAN", "starting_structure": "a calculated one from the Alexandria database"}, "values": {"replaces": "Zn", "site": ["Zn", "9d", 0.5, 0, 0.5], "heat_of_solution_from_its_element_eV": -0.14, "chemical_potential_of_the_replaced_atom_for_that_heat_from_its_element_eV": -0.11, "heat_of_solution_at_saturation_eV": 0.08, "change_of_volume_Å3_per_solute_atom": 1.4, "solute_moment_μB": 3.6}, "ground_state": {"method": "r²SCAN", "program": "dft", "energy_above_hull_meV_per_atom": 38, "magnetic_order": "none"}, "notes_on_the_results": {"notes": ["Its heat of solution on Zn1 is −0.14 eV, counted from antiferromagnetic δ-Mn (space group Im-3m, lower in r²SCAN than its usual form), so dissolving it gives off heat. By these energies the host lies above a mixture of other phases, and so can't grow in equilibrium. The conditions that those would set stand in for its growth, with a chemical potential, counted from the element at 0 K, of −0.11 eV for Zn. The heat would be −0.09 eV on Ga, 0.16 eV on Zn2, 0.17 eV on Zn3 and 1.29 eV on Ca. At saturation the heat on Zn1 is 0.08 eV, with chemical potentials, counted from the elements at 0 K, of −0.22 eV for Mn and −0.11 eV for Zn, in equilibrium with solid Ca₄Zn₅₁ from the Materials Project, solid CaZnGa₃ from Alexandria, solid CaZn₂Ga₂ from Alexandria and solid MnGa from the Materials Project. That heat depends on how stable solid CaZnGa₃ and solid CaZn₂Ga₂ really are, for which only a predicted structure was used. The higher the heat at saturation, the less dissolves. The host lies 38 meV per atom above its competing phases of other formulas, and is taken as level with them for the chemical potentials, which is a convention: setting them by the host and some of those phases could move a heat by many times that much.", "With the Mn on Zn1, relaxing moves the nearest atoms: 8 Zn by 0.01 Å inwards on average; 2 Ga by 0.05 Å inwards. The Mn stays on the site, and as nearest neighbours has 8 Zn at 2.58 to 2.62 Å and 2 Ga at 2.69 Å. By the cell's stress and the host's bulk modulus, each atom of Mn would swell the crystal by 1.4 Å³, or 9% of a mean atom's volume. The Mn has a moment of 3.61 μB. A real solute's may fluctuate or be screened, which this calculation can't show, and its size and heat depend on it. The cell has a net moment of 4.02 μB, along the solute's.", "On Ga the Mn would change the volume by −0.2 Å³, has a moment of 3.85 μB, and has 1 Ga at 2.56 Å and 12 Zn at 2.74 to 2.92 Å. On Zn2 it would change the volume by +2.4 Å³, has a moment of 3.83 μB, and has 8 Zn at 2.58 to 2.75 Å and 2 Ga at 2.85 Å. On Zn3 it would change the volume by +2.7 Å³, has a moment of 3.82 μB, and has 8 Zn at 2.59 to 2.69 Å and 1 Ga at 2.75 Å. On Ca it would change the volume by −6.5 Å³, has a moment of 4.18 μB, and has 1 Ga at 2.69 Å and 18 Zn at 2.98 to 3.74 Å.", "No site between the atoms was calculated. Each cell was relaxed again after the Mn had been pushed 0.3 Å off its place, so that no symmetry could hold it. That gained no more than 0.02 eV. A lower form may still have been missed. Zero-point motion and the entropy of vibrations are left out."]}, "run_times": {"this_property": ["Choice of a supercell: 2 s on 16 vCPUs (Intel Xeon).", "r²SCAN single point, 13 runs: from 16 s (19 atoms, 500 k-points) to 20 min (76 atoms, 5×5×5 k-mesh, spin-polarised) on 16 vCPUs, summing to 62 min.", "r²SCAN relaxation in a fixed cell, 20 runs (76 atoms, 3×3×3 k-mesh): from 35 s (4 steps) to 12 min (spin-polarised, 5 steps) on 16 vCPUs, summing to 74 min.", "Together these used 36 vCPU-hours.", "Its runs, timed or not, include those on the perfect crystal, but not any shared ones behind its elements' energies and its competing phases."]}}